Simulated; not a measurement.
{"material": "SnSSe (Se–Sn–S from the bottom) on ZrS₂, parallel", "series": ["One layer on ZrS₂, parallel, on a common lattice: the upper layer changes", "SnSSe (Se–Sn–S from the bottom) on one layer, parallel, on a common lattice: the lower layer changes"], "method": "Plane-wave PAW DFT in VASP, with static nuclei and a dipole correction, for a free-standing stack. It's relaxed in r²SCAN+rVV10 at 380 eV and 12×12 k-points, and again in each of rev-vdW-DF2, optB86b-vdW and LDA, on that method's own lattice. The layers are strained to one lattice, at which their tensions cancel, so there is no moiré. HSE06-D3(BJ) gives single points on the r²SCAN+rVV10 structures, at 350 eV and 9×9 k-points. Levels are generalised Kohn–Sham ones, on the mesh and the lines of symmetry, or for HSE06 on its mesh and at the main method's edges and valleys. Spin–orbit coupling is left out unless it's named, and starts with spin were tried in r²SCAN+rVV10. Each layer's type of structure is assumed, and it may never have been made in that form. The whole upper layer is shifted along the cell's long diagonal, and at each shift only its mean place in the plane is held. Each stacking keeps its symmetry, which in the hollows is threefold. Barriers and stresses are read from a Fourier series through those energies and slopes. Real bilayers switch by moving their walls, so the barrier gives no coercive field. The FFT grids are set by hand, so that compared runs share them, and VASP warns wherever one is under its accurate size.", "definitions": "In the eclipsed stacking the facing anions lie over each other, and the hollow ones are a third and two thirds of the cell's long diagonal from it. A stacking's letters are its planes' sites from the bottom, with capitals for the anions and a space between layers. Two layers are parallel if the sites run the same way from the first plane of each to its second. The binding energy is against the layers alone on the same lattice, per area of one interface, and a spacing is between the facing planes of atoms. The potential's step is the electrostatic potential in the vacuum above less that below, and so is positive where the dipole points up. An electron's vacuum level is that much higher below than above. The polarisation is the dipole per area, which is ε₀ times the step. The moved electrons are those that cross the middle of a gap as the layers are put together.", "known_errors": ["Against measurements, r²SCAN+rVV10's mean absolute error, as a share of their mean, is 16% for the steps of BN's and four dichalcogenides' parallel stacks of 2 to 6 layers (chiefly Wang et al., arXiv:2108.07659, and Cao et al., arXiv:2407.20303; 14 values, mostly too low; 18% in changes between like cases, with 13 of 16 the right way; mark met); 2.8% for a BN bilayer's steps up to 1.7 GPa (arXiv:2609.30491; 5 values, mostly too high; 13% in changes between like cases, with 10 of 10 the right way; mark met); 6% for the splittings at K between the layers of WSe₂ (2 values; 36% in changes between like cases, with 1 of 1 the right way; mark met); 7% for bilayers' shear modes (10 values, mostly too low; 29% in changes between like cases, with 4 of 4 the right way; mark met); 6% for their breathing modes (7 values, mostly too low; 48% in changes between like cases, with 5 of 5 the right way; mark met); 51% for a shear wall's width in WS₂ (Weston et al., arXiv:1911.12664, who don't define it; 1 value, too high; mark missed); 0.3% for hexagonal layers' lattice constants, against their bulk crystals' (11 values, mostly too high; 2.2% in changes between like cases, with 53 of 53 the right way; mark met); 1.6% for the distances between layers' middles, against their bulk crystals' (13 values, mostly too high; 3.4% in changes between like cases, with 67 of 67 the right way; mark met). The marks are our own, and were set beforehand.", "Barriers and binding energies weren't checked against measurements. In an early sample of these bilayers, the bridge's energy differs from the RPA's by 6% (40 cases, and 30% at worst) in r²SCAN+rVV10, and by 77% (40 cases, mostly above, and 124% at worst) in HSE06-D3(BJ). Neither the RPA nor HSE06-D3(BJ) has its own spacings, on which that energy depends steeply.", "The LDA has no long-range dispersion. Its binding energies in an early sample of bilayers differ from r²SCAN+rVV10's by 34% (144 cases, mostly below, and 50% at worst).", "In an early sample, Quantum ESPRESSO differs from VASP by 7% (47 cases, mostly below, and at worst −9.9 against +1.9 mV) in the step, and 11% (56 cases, mostly below, and 18% at worst) in the bridge's energy. Each such percentage is the sum of the differences' sizes over the sum of the values'. A later case can differ by more than the sample's worst.", "A Janus layer's own step differs between the codes through Quantum ESPRESSO's potentials, which were made for PBE. In one MoSSe layer its step is 11% under VASP's with PseudoDojo's and 5% over with SG15's, while harder potentials move VASP's by under 2%.", "Band edges and gaps weren't checked against measurements. These methods' gaps, HSE06's included, are usually under a free layer's quasiparticle gap."], "layers_from_the_bottom": [{"layer": "ZrS₂", "structure": "octahedral (T)", "r²SCAN+rVV10": {"own_lattice_constant_A": 3.677, "strain_percent": 0.79, "size_of_its_own_step_V": 0.0}}, {"layer": "SnSSe (Se–Sn–S from the bottom)", "structure": "octahedral (T)", "r²SCAN+rVV10": {"own_lattice_constant_A": 3.736, "strain_percent": -0.81, "size_of_its_own_step_V": 0.303}}], "symmetry": "The two hollow stackings aren't related by symmetry, so they can differ in energy, and their dipoles needn't be opposite.", "lattice_constant_A": {"r²SCAN+rVV10": 3.706, "rev-vdW-DF2": 3.706, "optB86b-vdW": 3.7, "LDA": 3.65}, "binding_energy_in_the_lower_hollow_meV_per_A2": {"r²SCAN+rVV10": 16.5, "LDA": 12.39}, "stackings": {"first hollow": {"sites": "AbC AbC", "spacing_A": {"r²SCAN+rVV10": 3.098, "rev-vdW-DF2": 3.002, "optB86b-vdW": 3.007, "LDA": 2.844}, "potential's_step_mV": {"r²SCAN+rVV10": -274.9, "rev-vdW-DF2": -302.8, "optB86b-vdW": -298.9, "LDA": -255.0, "HSE06-D3(BJ)": -313.6}, "upward_force_left_on_the_upper_layer_eV_per_A_per_cell": {"HSE06-D3(BJ)": -0.106}, "electrons_moved_up_1e12_per_cm2": {"r²SCAN+rVV10": [-0.75]}, "shear_mode_of_rigid_layers_per_cm": {"r²SCAN+rVV10": 17.1, "rev-vdW-DF2": 17.2, "optB86b-vdW": 17.2, "LDA": 18.1}, "breathing_mode_of_rigid_layers_per_cm": {"r²SCAN+rVV10": 34.4, "rev-vdW-DF2": 35.5, "optB86b-vdW": 35.3, "LDA": 38.7}, "gap_eV": {"r²SCAN+rVV10": 1.011, "rev-vdW-DF2": 0.556, "rev-vdW-DF2 with spin–orbit coupling": 0.413, "optB86b-vdW": 0.552, "LDA": 0.455, "HSE06": 1.405}, "valence_and_conduction_edges_against_the_vacuum_above_eV": {"r²SCAN+rVV10": [-6.586, -5.576], "rev-vdW-DF2": [-6.36, -5.805], "rev-vdW-DF2 with spin–orbit coupling": [-6.22, -5.807], "optB86b-vdW": [-6.314, -5.762], "LDA": [-6.294, -5.839], "HSE06": [-6.822, -5.417]}, "their_places": {"r²SCAN+rVV10": ["Γ, with 1% and 99% on the layers from the bottom", "M, with 85% and 15% on the layers from the bottom"], "rev-vdW-DF2 with spin–orbit coupling": ["Γ, with 1% and 99% on the layers from the bottom", "M, with 82% and 18% on the layers from the bottom"], "HSE06": ["Γ, with 0% and 100% on the layers from the bottom", "M, with 86% and 14% on the layers from the bottom"]}}, "second hollow": {"sites": "AbC BcA", "energy_over_the_first_hollow_meV_per_cell": {"r²SCAN+rVV10": 12.6, "optB86b-vdW": 16.69, "LDA": 23.8, "HSE06-D3(BJ)": 20.63}, "spacing_A": {"r²SCAN+rVV10": 3.178, "rev-vdW-DF2": 3.086, "optB86b-vdW": 3.092, "LDA": 2.948}, "potential's_step_mV": {"r²SCAN+rVV10": -324.7, "rev-vdW-DF2": -368.0, "optB86b-vdW": -365.2, "LDA": -343.9, "HSE06-D3(BJ)": -348.7}, "upward_force_left_on_the_upper_layer_eV_per_A_per_cell": {"HSE06-D3(BJ)": -0.101}, "electrons_moved_up_1e12_per_cm2": {"r²SCAN+rVV10": [0.42]}, "shear_mode_of_rigid_layers_per_cm": {"r²SCAN+rVV10": 13.4, "rev-vdW-DF2": 12.6, "optB86b-vdW": 12.7, "LDA": 11.6}, "breathing_mode_of_rigid_layers_per_cm": {"r²SCAN+rVV10": 33.0, "rev-vdW-DF2": 33.7, "optB86b-vdW": 33.6, "LDA": 35.1}, "gap_eV": {"r²SCAN+rVV10": 0.953, "rev-vdW-DF2": 0.487, "optB86b-vdW": 0.483, "LDA": 0.37, "HSE06": 1.358}, "valence_and_conduction_edges_against_the_vacuum_above_eV": {"r²SCAN+rVV10": [-6.582, -5.629], "rev-vdW-DF2": [-6.355, -5.868], "optB86b-vdW": [-6.308, -5.825], "LDA": [-6.285, -5.915], "HSE06": [-6.816, -5.458]}, "their_places": {"r²SCAN+rVV10": ["Γ, with 0% and 100% on the layers from the bottom", "M, with 84% and 16% on the layers from the bottom"], "rev-vdW-DF2 with spin–orbit coupling": ["Γ, with 1% and 99% on the layers from the bottom", "M, with 81% and 19% on the layers from the bottom"], "HSE06": ["Γ, with 0% and 100% on the layers from the bottom", "M, with 84% and 16% on the layers from the bottom"]}}, "bridge": {"sites": "midway between the hollows", "energy_over_the_first_hollow_meV_per_cell": {"r²SCAN+rVV10": 18.52, "LDA": 22.98, "HSE06-D3(BJ)": 29.7}, "spacing_A": {"r²SCAN+rVV10": 3.224, "LDA": 2.976}, "potential's_step_mV": {"r²SCAN+rVV10": -270.3, "LDA": -232.9, "HSE06-D3(BJ)": -308.7}, "upward_force_left_on_the_upper_layer_eV_per_A_per_cell": {"HSE06-D3(BJ)": -0.1}}, "eclipsed": {"sites": "AbC CaB", "energy_over_the_first_hollow_meV_per_cell": {"r²SCAN+rVV10": 70.9, "optB86b-vdW": 72.64, "LDA": 68.31, "HSE06-D3(BJ)": 113.83}, "spacing_A": {"r²SCAN+rVV10": 3.684, "rev-vdW-DF2": 3.561, "optB86b-vdW": 3.562, "LDA": 3.442}, "potential's_step_mV": {"r²SCAN+rVV10": -188.7, "rev-vdW-DF2": -173.4, "optB86b-vdW": -175.8, "LDA": -74.6, "HSE06-D3(BJ)": -243.5}, "upward_force_left_on_the_upper_layer_eV_per_A_per_cell": {"HSE06-D3(BJ)": -0.087}}}, "sliding_between_the_hollows": {"change_in_the_step_from_the_first_to_the_second_mV": {"r²SCAN+rVV10": -49.9, "rev-vdW-DF2": -65.3, "optB86b-vdW": -66.4, "LDA": -88.8, "HSE06-D3(BJ)": -35.1}, "half_the_change_in_polarisation_pC_per_m": {"r²SCAN+rVV10": 0.221, "rev-vdW-DF2": 0.289, "optB86b-vdW": 0.294, "LDA": 0.393, "HSE06-D3(BJ)": 0.156}, "methods_agree_on_that_change's_sign": "yes", "methods_agree_on_the_lower_hollow": "yes", "barrier_from_the_lower_hollow_meV_per_cell": {"r²SCAN+rVV10": 19.34, "LDA": 26.46}, "barrier_from_the_lower_hollow_meV_per_A2": {"r²SCAN+rVV10": 1.626, "LDA": 2.293}, "barrier_from_the_higher_hollow_meV_per_cell": {"r²SCAN+rVV10": 6.73, "LDA": 2.65}, "largest_shear_stress_out_of_the_lower_hollow_MPa": {"r²SCAN+rVV10": 330.0, "optB86b-vdW": 354.0, "LDA": 408.0}}, "r²SCAN+rVV10_along_the_long_diagonal": {"shift_from_the_eclipsed_stacking_A": [0.0, 1.07, 2.14, 2.674, 3.209, 3.744, 4.279, 5.349], "energy_meV_per_cell": [70.9, 43.99, 0.0, 8.98, 18.52, 17.37, 12.6, 46.41], "spacing_A": [3.684, 3.427, 3.098, 3.159, 3.224, 3.214, 3.178, 3.452], "potential's_step_mV": [-188.7, -211.6, -274.9, -264.7, -270.3, -301.3, -324.7, -226.0]}, "r²SCAN+rVV10_structure_in_the_first_hollow": {"cell_A": [[3.2094, -1.8529, 0.0], [3.2094, 1.8529, 0.0], [0.0, 0.0, 24.0]], "fractional_positions": {"S": "0.0000 0.0000 0.3120; 0.6667 0.6667 0.4311; 0.6667 0.6667 0.6880", "Zr": "0.3333 0.3333 0.3715", "Se": "0.0000 0.0000 0.5602", "Sn": "0.3333 0.3333 0.6273"}}, "run_times": ["r²SCAN+rVV10 relaxation in VASP, 15 runs (3 to 6 atoms): 58 to 519 s each on 8 vCPUs (AMD EPYC, Intel Xeon).", "r²SCAN+rVV10 relaxation in VASP, 6 runs (6 atoms): 346 to 765 s each on 16 vCPUs (AMD EPYC, Intel Xeon).", "r²SCAN+rVV10 single point and bands in VASP, 2 runs (6 atoms): 161 to 219 s each on 16 vCPUs (AMD EPYC, Intel Xeon).", "r²SCAN+rVV10 single points in VASP, 2 runs (6 atoms): 549 to 692 s each on 8 vCPUs (AMD EPYC).", "rev-vdW-DF2 relaxation in VASP, 18 runs (3 to 6 atoms): 30 to 699 s each on 8 vCPUs (AMD EPYC, Intel Xeon).", "rev-vdW-DF2 single point and bands in VASP, 2 runs (6 atoms): 197 to 206 s each on 8 vCPUs (AMD EPYC).", "rev-vdW-DF2 single point and bands with spin–orbit coupling in VASP, 2 runs (6 atoms): 303 to 351 s each on 16 vCPUs (AMD EPYC).", "rev-vdW-DF2 single points in VASP, 2 runs (6 atoms): 276 to 378 s each on 8 vCPUs (AMD EPYC).", "optB86b-vdW relaxation in VASP, 18 runs (3 to 6 atoms): 30 to 449 s each on 8 vCPUs (AMD EPYC, Intel Xeon).", "optB86b-vdW single point and bands in VASP, 2 runs (6 atoms): 174 to 177 s each on 8 vCPUs (AMD EPYC).", "optB86b-vdW single points in VASP, 2 runs (6 atoms): 159 to 273 s each on 8 vCPUs (AMD EPYC).", "LDA relaxation in VASP, 18 runs (3 to 6 atoms): 17 to 640 s each on 8 vCPUs (AMD EPYC, Intel Xeon).", "LDA single point and bands in VASP, 2 runs (6 atoms): 115 to 165 s each on 8 vCPUs (AMD EPYC).", "LDA single points in VASP, 2 runs (6 atoms): 208 to 212 s each on 8 vCPUs (AMD EPYC).", "HSE06-D3(BJ) single point in VASP, 4 runs (6 atoms): 593 to 2,128 s each on 32 vCPUs (AMD EPYC, Intel Xeon).", "r²SCAN+rVV10 single points with spin in VASP, 2 runs (6 atoms): 293 to 429 s each on 8 vCPUs (AMD EPYC, Intel Xeon).", "r²SCAN+rVV10 single points of the layers, together and alone, in VASP, 2 runs (6 atoms): 220 to 276 s each on 8 vCPUs (AMD EPYC, Intel Xeon)."]}